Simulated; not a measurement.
{"formula": "Ce5Nd3N8", "space_group": "R-3m", "property": "magnetic ground state among collinear orders", "method": {"name": "r²SCAN", "program": "our DFT code", "known_error": "On compounds of Ce, Yb and the actinides in our tests, it told rightly whether a magnet has a net moment or is an antiferromagnet in 29 of 41, and gave moments to 30 of 43 that have no magnetic order. Its competing phases and elements may have used any of our builds. Put on one zero, their energies agreed within 0.13 meV per atom in nine of ten, but about one magnetic run in fifty ended in another state."}, "notes": ["The moments are spins alone, and a site's is that within a sphere whose radius is about 0.4 of its atom's shortest bond.", "A label such as Ce1 counts that element's sites, in the structure's order.", "The polarisation is averaged over about 0.1 eV.", "Nd is calculated as trivalent, with its 4f electrons held in the core, so their moment and levels are left out. Its PAW file is pslibrary's, regenerated with an added f projector that was set by agreement with VASP.", "r²SCAN leaves the 4f electron of trivalent Ce at the Fermi level, which can make an insulator a metal. A partly filled 4f shell has several states in r²SCAN, and a calculation can end in one that is up to 0.1 eV per atom above the lowest.", "r²SCAN can give a metal moments that are too large, or that the real one lacks, and can choose the wrong order.", "The moment on Ce is the spin alone, without the orbital moment, which opposes the spin and is usually larger."], "caution": "Some of these results are doubtful; see the notes after them.", "structure": {"cell": {"a": 7.212, "c": 17.679}, "sites": [["Ce", "3a", 0, 0, 0], ["Ce", "3b", 0, 0, 0.5], ["Ce", "9d", 0.5, 0, 0.5], ["Nd", "9e", 0.5, 0, 0], ["N", "6c", 0, 0, 0.2455], ["N", "18h", 0.1639, 0.8361, 0.0859]], "relaxed_in": "r²SCAN", "starting_structure": "a calculated one from the Alexandria database"}, "values": {"magnetic_order_without_the_4f_moments_of_Nd": "ferromagnetic", "kind_of_order_is_decided_in_this_method": false, "net_moment_without_the_4f_moments_of_Nd_μB_per_formula_unit": 3.08, "magnetisation_without_the_4f_moments_of_Nd_T": 0.14, "site_moments_without_the_4f_moments_of_Nd_μB": {"Ce1": 0.62, "Ce2": 0.64, "Ce3": 0.45, "N2": -0.04}, "spin_polarisation_at_fermi_level_percent_without_the_4f_moments_of_Nd": 64, "list_of_orders": [{"order": "parallel spins", "energy_meV_per_magnetic_atom": 0}, {"order": "spins opposed in none of the Ce2–Ce3 pairs at 3.61 Å, half of the Ce1–Ce3 pairs at 3.61 Å and half of the Ce1–Ce2 pairs at 5.10 Å", "energy_meV_per_magnetic_atom": 2.5}, {"order": "spins opposed in none of the Ce2–Ce3 pairs at 3.61 Å, all of the Ce1–Ce3 pairs at 3.61 Å and all of the Ce1–Ce2 pairs at 5.10 Å", "energy_meV_per_magnetic_atom": 8.1}]}, "ground_state": {"method": "r²SCAN", "program": "our DFT code", "energy_above_hull_meV_per_atom": 1}, "notes_on_the_results": {"notes": ["By their coarse meshes of k-points, the list's energies can be several meV off.", "The magnetic order is undecided, since the lowest states are too close to rank with confidence. One of them has opposed spins and no net moment, and the values are for another. The pairs that N bridges at over 140° are Ce–N–Ce at 5.10 Å (177°).", "This is the lowest state found from 16 collinear starts. The list's distances and energies, per Ce, are from rougher runs with fewer k-points, on the structure relaxed from parallel spins. With the full k-points, and relaxed only where that promised a gain, the best other state lies 0.2 meV per Ce higher. The list leaves out further states, from +10.4 up."]}}